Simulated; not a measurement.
{"formula": "NbIrZn2", "space_group": "F-43m", "property": "orbital make-up of the electronic states", "method": {"name": "r²SCAN, with Löwdin's projections of the states", "program": "our DFT code", "known_error": "In our tests on 61 crystals, our DFT code and VASP agreed within 0.05 eV on a centre and 1 point on a share nine times in ten, but another choice of orbitals often changes a share by 10 to 60% of itself, and typically moves a centre by 0.1 eV, or by 0.3 for an early metal's d and 0.7 for a metal's p."}, "notes": ["Our DFT code projects the states on free atoms' orbitals, made orthogonal by Löwdin's method, and our own script averages over energy, so counts and shares are approximate.", "A shell's centre is the mean energy of the middle 80% of its filled states, over all its element's atoms, and its marks are the means around their 10% and 90% points. Its count includes its share of the bonds, so a formally empty shell has one too.", "In our tests against measurement (in arXiv:1505.05245 and arXiv:2007.11150), r²SCAN put the d states of Zn and Cd 1.6 to 3.2 eV too high.", "Energies are from the valence-band top, and states are counted down to −12 eV, or −17 for Nb 4d and Zn 3d. A shell may have gaps between its marks, so its centre is a mean and needn't be a level. Weight in a distant band can pull a mark far out, and the centre too.", "The shares of the highest filled and the lowest empty state are means over any states that are degenerate with them. Those within 0.3 eV can differ, since a flatter band nearby can outweigh that state.", "The rest of the states lies in shells that aren't named, such as most elements' outer s, or in no orbital, as between the atoms. Most metals' empty p shells aren't projected on, so their neighbours' counts and shares take in part of that weight.", "These states are calculated without spin–orbit coupling, which would split Ir 5d.", "The remaining notes are on the crystal's structure and ground state.", "In an intermetallic compound, boride, carbide or silicide of a transition metal, the gap in r²SCAN can be too wide as well as too narrow."], "values": {"filled_shells": {"Nb 4d": {"electrons_per_atom": 4.8, "centre_eV": -2.67, "lower_mark_eV": -6.3, "upper_mark_eV": -0.6}, "Ir 5d": {"electrons_per_atom": 8.1, "centre_eV": -3.15, "lower_mark_eV": -5.4, "upper_mark_eV": -1.5}, "Zn 3d": {"electrons_per_atom": 10.0, "centre_eV": -7.53, "lower_mark_eV": -8.0, "upper_mark_eV": -6.9}}, "shares_within_0.3_eV_of_the_valence_band_top_percent": {"Nb 4d": 56, "Ir 5d": 30, "Zn 3d": 2, "the rest": 12}, "shares_within_0.3_eV_of_the_conduction_band_bottom_percent": {"Ir 5d": 52, "Nb 4d": 22, "the rest": 26}, "shares_of_the_highest_filled_state_percent": {"Nb 4d": 54, "Ir 5d": 35, "Zn 3d": 1, "the rest": 9}, "shares_of_the_lowest_empty_state_percent": {"Ir 5d": 65, "Nb 4d": 15, "the rest": 20}}, "structure": {"cell": {"a": 6.189}, "sites": [["Nb", "4a", 0, 0, 0], ["Ir", "4c", 0.25, 0.25, 0.25], ["Zn", "4b", 0.5, 0.5, 0.5], ["Zn", "4d", 0.75, 0.75, 0.75]], "relaxed_in": "r²SCAN", "starting_structure": "a calculated one from the Open Quantum Materials Database"}, "ground_state": {"method": "r²SCAN", "program": "our DFT code", "energy_above_hull_meV_per_atom": 21, "magnetic_order": "none"}, "run_times": {"this_property": ["Our DFT code, r²SCAN single point with density of states (4 atoms, 8×8×8 k-mesh, 16×16×16 k-mesh for the density of states): 9 s on 4 vCPUs (AMD EPYC)."]}}